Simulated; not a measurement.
{"material": "amorphous Hf₆₅Si₂₂Y₁₃ oxide", "family": "amorphous high-κ oxides", "design": {"base": "Hf", "second": "Si", "second_percent": 22, "third": "Y", "third_percent": 13, "fourth": null, "fourth_percent": 0, "nitrogen": 0}, "nominal_atomic_percent": {"Hf": 22.15, "O": 65.93, "Si": 7.5, "Y": 4.43}, "method": "One cell of this glass, which learned potentials quenched from the melt and DFT then relaxed. One cell's values scatter about the glass's. Springs kept the hot anions from pairing. So fast a quench leaves more disorder than a real glass has, and the composition may really crystallise or unmix. VASP then calculated the cells in r²SCAN+rVV10 at one k-point, without spin. A cell counts as relaxed if no force is over 0.15 eV/Å. A learned potential proposes how the ions follow a strain or a field, and directions in which it slides are pinned. That can leave one cell's modulus a fifth too high. The moduli are Voigt's averages, an upper bound. Neighbours are counted within 1.32 times the cation's usual distance to its three nearest anions, and their means are over the cations. The mean bond length averages each kind of bond's median. The formation energy is from the elements' crystals and molecules, whose runs had their own cutoff and k-meshes, with no correction. The electrons' responses are plain r²SCAN's. The spectrum is of independent electrons on a finer mesh, with the empty bands raised by HSE06's shift. Tauc's line is fitted where α is 30,000 to 200,000 per cm, and no gap is given where it ends well below the cells' lowest transitions. The index is at 633 nm, from ε∞ in a finite field, with that spectrum's dispersion.", "check_against_measurements": {"summary": "Against measurements on dense films and bulk glasses of oxides and oxynitrides, this method's mean error, and its root-mean-square error in a change, were: density 1% low and 5% (45 cases); Young's modulus 18% low and 21% (29 cases); index 1% high and 3% (34 cases); dielectric constant κ 3% low and 37% (76 cases); Tauc gap 13% low and 23% (31 cases, and 1 with no value). Over amorphous materials of all sorts, they were 1% high and 2% for 50 bond lengths, and 1% high and 13% for 53 coordination numbers. No formation energy or thermal conductivity was compared.", "properties": {"density": {"bar": "met", "least_change_taken_as_resolved": "12%"}, "Young's modulus": {"bar": "missed, with an error in a change of 21% (23% among films), against a bar of 11% and 64% for predicting no change", "least_change_taken_as_resolved": "26%"}, "refractive index": {"bar": "missed, with an error in a change of 4.1% among films, against a bar of 3.5% and 19% for predicting no change", "least_change_taken_as_resolved": "7%"}, "dielectric constant κ": {"bar": "missed, with an error in a change of 37% (45% among films), against a bar of 15% and 90% for predicting no change", "least_change_taken_as_resolved": "57%"}, "Tauc gap": {"bar": "missed, with an error in a change of 23%, against a bar of 9% and 39% for predicting no change", "least_change_taken_as_resolved": "26%"}, "mean bond length": {"bar": "missed, with an error in a change of 2.7% among films, against a bar of 2% and 22% for predicting no change", "least_change_taken_as_resolved": "4%"}, "mean coordination number": {"bar": "missed, with an error in a change of 13% (15% among films), against a bar of 10% and 69% for predicting no change", "least_change_taken_as_resolved": "17%"}}}, "atoms_in_the_cell": {"Hf": 22, "O": 67, "Si": 7, "Y": 6}, "density_g_per_cm3": 7.336, "youngs_modulus_gpa": 128.376, "mean_coordination": 5.914, "mean_bond_length_angstrom": 2.079, "formation_energy_ev_per_atom": -3.597, "static_dielectric_constant": 16.412, "refractive_index": 1.962, "tauc_gap_ev": 5.759, "bulk_modulus_gpa": 110.448, "shear_modulus_gpa": 49.138, "electronic_dielectric_constant": 3.751, "hse06_gap_between_levels_at_gamma_ev": 5.522, "failures": [], "structure_from_the_learned_potential": {"cubic_cell_side_angstrom": 10.922, "positions_angstrom": {"Hf": [[4.293, 4.612, 7.918], [3.758, 0.908, 5.866], [3.103, 10.128, 0.769], [6.594, 7.186, 4.554], [5.973, 10.075, 10.266], [1.25, 9.877, 5.78], [4.056, 2.463, 0.595], [3.119, 0.915, 8.75], [7.639, 7.644, 7.534], [5.896, 0.974, 2.865], [1.714, 4.909, 2.502], [0.733, 8.717, 2.749], [10.913, 0.071, 0.006], [3.985, 8.2, 8.385], [6.564, 10.485, 7.051], [0.458, 7.692, 8.321], [7.283, 2.654, 6.052], [9.562, 6.254, 1.98], [9.39, 0.66, 4.406], [8.374, 1.626, 9.46], [4.476, 4.059, 4.811], [9.614, 2.94, 1.375]], "O": [[0.486, 6.576, 2.784], [3.223, 4.667, 6.18], [4.386, 6.651, 7.222], [4.948, 10.649, 4.264], [3.481, 9.135, 2.53], [8.705, 6.243, 0.128], [2.282, 3.126, 1.624], [7.736, 0.25, 3.288], [5.155, 3.828, 9.771], [8.864, 0.378, 0.154], [6.037, 8.773, 8.474], [4.433, 0.598, 10.382], [5.733, 4.002, 6.49], [7.197, 8.444, 0.034], [6.162, 10.573, 1.266], [2.27, 7.689, 9.418], [3.518, 2.34, 4.427], [8.081, 7.034, 3.121], [3.114, 5.334, 3.763], [4.495, 7.998, 4.804], [4.265, 9.005, 10.403], [2.272, 8.525, 7.093], [8.611, 4.415, 2.386], [9.996, 0.734, 8.624], [5.97, 2.377, 1.426], [0.946, 6.192, 7.018], [3.769, 2.311, 7.473], [3.704, 0.9, 1.91], [4.43, 10.414, 7.566], [7.078, 6.387, 9.093], [8.052, 3.04, 7.929], [6.934, 8.848, 5.913], [4.421, 4.473, 1.147], [2.442, 10.867, 4.554], [0.293, 1.451, 5.093], [10.511, 9.35, 9.594], [1.869, 10.767, 10.106], [6.767, 0.564, 8.973], [10.783, 4.256, 8.683], [10.667, 9.391, 7.106], [10.545, 9.956, 4.198], [2.299, 4.555, 8.506], [7.485, 6.319, 6.117], [0.622, 3.655, 3.77], [5.725, 5.476, 3.97], [6.292, 2.774, 4.045], [9.175, 2.949, 5.071], [9.908, 8.423, 1.795], [1.506, 8.265, 4.556], [1.103, 10.627, 1.728], [0.601, 3.692, 6.358], [10.807, 4.539, 1.204], [10.101, 1.542, 2.68], [2.23, 5.757, 0.625], [2.736, 2.446, 10.004], [6.083, 8.634, 3.071], [1.715, 8.353, 0.898], [5.812, 1.248, 6.205], [2.072, 0.365, 7.071], [9.464, 6.988, 8.075], [0.27, 6.632, 10.128], [0.038, 2.07, 0.02], [8.447, 3.265, 10.625], [8.201, 0.7, 6.101], [6.21, 5.951, 0.532], [4.322, 6.16, 9.611], [8.316, 9.627, 8.032]], "Si": [[7.283, 6.878, 10.63], [9.824, 10.083, 8.302], [10.818, 3.041, 5.095], [4.632, 9.137, 3.655], [1.666, 7.084, 10.818], [4.94, 5.172, 10.696], [0.98, 4.66, 7.56]], "Y": [[1.708, 1.497, 3.144], [2.783, 6.786, 5.577], [7.887, 9.31, 2.034], [1.243, 3.927, 10.421], [6.49, 4.348, 2.306], [8.796, 4.9, 9.015]]}}, "structure_relaxed_by_dft": {"cubic_cell_side_angstrom": 10.905, "positions_angstrom": {"Hf": [[4.29, 4.604, 7.911], [3.752, 0.905, 5.86], [3.111, 10.111, 0.771], [6.606, 7.175, 4.541], [5.973, 10.066, 10.242], [1.237, 9.869, 5.764], [4.052, 2.465, 0.586], [3.108, 0.91, 8.738], [7.625, 7.626, 7.518], [5.856, 0.98, 2.872], [1.729, 4.9, 2.485], [0.745, 8.705, 2.751], [10.885, 0.046, 0.037], [3.974, 8.194, 8.369], [6.558, 10.467, 7.029], [0.45, 7.688, 8.3], [7.262, 2.654, 6.041], [9.568, 6.26, 1.968], [9.361, 0.65, 4.397], [8.359, 1.627, 9.45], [4.478, 4.064, 4.804], [9.608, 2.953, 1.394]], "O": [[0.511, 6.569, 2.776], [3.218, 4.657, 6.181], [4.391, 6.641, 7.212], [4.943, 10.615, 4.278], [3.467, 9.115, 2.532], [8.674, 6.224, 0.134], [2.275, 3.112, 1.61], [7.704, 0.254, 3.293], [5.129, 3.825, 9.787], [8.817, 0.317, 0.135], [6.028, 8.772, 8.449], [4.428, 0.599, 10.36], [5.727, 4.0, 6.492], [7.179, 8.438, 0.031], [6.124, 10.564, 1.269], [2.26, 7.671, 9.389], [3.549, 2.329, 4.4], [8.089, 7.041, 3.114], [3.106, 5.322, 3.774], [4.5, 7.965, 4.798], [4.258, 8.996, 10.375], [2.268, 8.524, 7.08], [8.614, 4.42, 2.401], [9.975, 0.746, 8.601], [5.961, 2.384, 1.436], [0.94, 6.18, 7.001], [3.756, 2.311, 7.458], [3.709, 0.898, 1.914], [4.419, 10.404, 7.547], [7.05, 6.377, 9.078], [8.037, 3.033, 7.925], [6.938, 8.825, 5.891], [4.4, 4.472, 1.176], [2.447, 10.841, 4.542], [0.3, 1.427, 5.072], [10.5, 9.337, 9.571], [1.856, 10.761, 10.11], [6.755, 0.568, 8.947], [10.759, 4.25, 8.654], [10.639, 9.379, 7.084], [10.518, 9.932, 4.183], [2.299, 4.548, 8.498], [7.489, 6.287, 6.104], [0.618, 3.638, 3.745], [5.726, 5.469, 3.96], [6.291, 2.782, 4.046], [9.166, 2.931, 5.064], [9.913, 8.419, 1.765], [1.505, 8.249, 4.556], [1.118, 10.61, 1.745], [0.626, 3.664, 6.34], [10.802, 4.548, 1.206], [10.072, 1.509, 2.662], [2.235, 5.749, 0.613], [2.727, 2.443, 9.986], [6.079, 8.617, 3.055], [1.719, 8.35, 0.885], [5.797, 1.257, 6.197], [2.065, 0.364, 7.06], [9.445, 6.975, 8.069], [0.255, 6.632, 10.118], [0.015, 2.049, 0.025], [8.434, 3.258, 10.634], [8.179, 0.696, 6.097], [6.18, 5.963, 0.55], [4.313, 6.166, 9.599], [8.298, 9.604, 8.017]], "Si": [[7.257, 6.871, 10.618], [9.802, 10.076, 8.285], [10.81, 3.021, 5.081], [4.63, 9.108, 3.651], [1.662, 7.077, 10.794], [4.904, 5.185, 10.705], [0.988, 4.647, 7.538]], "Y": [[1.723, 1.487, 3.132], [2.775, 6.775, 5.573], [7.883, 9.319, 2.017], [1.227, 3.908, 10.395], [6.494, 4.351, 2.293], [8.776, 4.892, 9.008]]}}, "run_times": ["melt and quench on the learned potential PET-MAD-S 1.6 (with VASP's single points, to correct its pressure), 6 runs (97 to 102 atoms): 7,162 to 8,321 s each on 4 vCPUs (AMD EPYC).", "r²SCAN+rVV10 relaxation in VASP, 6 runs (97 to 102 atoms): 331 to 1,565 s each on 16 vCPUs (AMD EPYC, Intel Xeon).", "r²SCAN response to a field in VASP, 4 runs (97 to 102 atoms): 1,129 to 1,805 s each on 16 vCPUs (AMD EPYC, Intel Xeon).", "r²SCAN+rVV10 force constants in VASP, 4 runs (97 to 102 atoms): 681 to 1,827 s each on 16 vCPUs (AMD EPYC, Intel Xeon).", "r²SCAN+rVV10 elastic constants in VASP, 6 runs (97 to 102 atoms): 759 to 1,452 s each on 16 vCPUs (AMD EPYC, Intel Xeon).", "HSE06 levels in VASP, 4 runs (97 to 102 atoms): 171 to 609 s each on 16 vCPUs (AMD EPYC).", "r²SCAN optical spectrum in VASP, 4 runs (97 to 102 atoms): 573 to 972 s each on 16 vCPUs (AMD EPYC, Intel Xeon)."]}